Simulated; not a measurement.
{"pair": "Nb–Ba", "atomic_numbers": [41, 56], "series": ["Short-range repulsion between Nb and another atom", "Short-range repulsion between Ba and another atom"], "about": "The energy of two neutral atoms as they're pushed together, over that of the separate atoms in the same method. It sets how an ion scatters and slows in plasma etching, sputtering and implantation. Each value is that of the lowest electronic state found with the nuclei at rest. A real collision can be too fast to stay in that state, and can eject electrons, and in a solid the neighbours change the last few eV.", "method": "All-electron calculations in PySCF, spin-unrestricted, with scalar relativity (spin-free X2C), Gaussian nuclei, density fitting and no spin–orbit coupling. The basis is Dyall's uncontracted all-electron triple-zeta one, to which we added even-tempered diffuse functions, and d and f functions in its gaps. It has no counterpoise correction. Of the functionals, r²SCAN is the main one, and only ωB97M-V has a term for dispersion.", "search": "At each distance r²SCAN searched the spins and the numbers of filled σ, π, δ and φ orbitals, in the like double-zeta basis, with real orbitals and the symmetry C2v. It moved one electron at a time, tried the neighbouring distances' configurations and orbitals, and tried opposite spins on the two atoms. The other methods ranked up to twelve of its configurations within 2 eV of its lowest, in that basis. Its own lowest few and each of theirs were then run in the triple-zeta basis, where each method gives its lowest. They all start from r²SCAN's orbitals, so they can miss a state that it puts higher or lacks, as where Hartree–Fock would part the two spins further, or slide into another of the same symmetry. No solution's stability was tested, so one may be a saddle point, and too high. For each free atom, up to eight within 2 eV were run in every method. A d-block atom was also run from every high-spin filling of its s and d orbitals, and of their hybrids. Under about 100 eV, Hartree–Fock then made a like search of its own for the pair, and gives the lower of its two results. MP2 and CCSD(T) weren't run on that search's states.", "correlated_methods": "CCSD(T) is unrestricted MP2 in the triple-zeta basis, plus the difference between CCSD(T) and MP2 in the double-zeta one, without its highest empty orbitals. For the pair it's the lowest over the configurations that are lowest in r²SCAN, ωB97M-V or MP2. A run with an amplitude over 0.6 has broken down, and isn't counted, for the pair or for an atom. CCSD(T) also needs the same Hartree–Fock determinant in both bases. So under 100 eV it isn't given where a jump in the difference between their MP2 correlation energies suggests otherwise, as at about 0.2% of points. MP2 and CCSD(T) correlate the outer 33 of the 97 electrons, and are given only at distances where a gap still lies between those and the rest. In MP2 tests of four heavy pairs that freeze shallow shells, that raised the repulsion by up to 4% at 20 to 110 eV, and by up to 16% at a few eV.", "formulas": "ZBL, Kr–C and Molière aren't calculations of this pair. They're the general screened Coulomb formulas that simulators of sputtering and implantation use, with the last two on Firsov's screening length, as in SDTrimSP's manual (Mutzke et al., report IPP 2019-02).", "numerical_checks": "A sample of 89 pairs was searched again, about twice as widely. Atoms with open d shells are the hardest to search, and there is one such atom in 39 of those pairs, and two in 14. Of the sample's 1845 distances, the second search was over 0.05 eV lower at 5 (at worst by 0.08 eV, for Mg–La at 2.2 Å, or 4% of its energy of 2.11 eV), and the first at 4 (at worst by 0.12 eV, for Br–Zr at 2 Å, or 7.1% of its energy of -1.67 eV). At 24 test geometries of 12 pairs, a much finer grid, exact integrals on the same density, and dropping fewer nearly dependent functions each moved r²SCAN's repulsion by at most 0.004 eV, and at most 0.7%.", "lab_check": "This sort of pair hasn't been checked against measurements, which we have only for pairs of noble gases. Pairs of noble gases missed our check against 26 curves of 14 pairs, which were fitted to the scattering of fast beams between 1954 and 1974, and mostly come from one review (Leonas, Sov. Phys. Usp. 15, 266 (1973)). At the middles of those curves, from 0.4 to 78 eV, r²SCAN's closest approach is off by a mean 5.4% (the mark was 5%, the signed mean is +3.7% and the worst 13%), CCSD(T)'s by 5.4% and the ZBL formula's by 9.7%. In its changes between pairs, of a mean 0.61 Å, r²SCAN is off by 21% (the mark was a third), with the right sign in 219 of the 222 over 0.1 Å.", "doubts": ["Some of these results are doubtful; see the notes after them."], "free_atoms_in_r²SCAN": {"Nb": {"spin": 5, "highest_filled_level_eV": -3.62}, "Ba": {"spin": 0, "highest_filled_level_eV": -3.21}}, "energies_eV": [{"distance_Å": 0.35, "r²SCAN": 8652.5, "LDA": 8628.0, "PBE0": 8648.0, "ωB97M-V": 8653.2, "Hartree–Fock": 8672.3, "MP2": 8664.6, "CCSD(T)": 8666.1, "ZBL": 8941.9, "Kr–C": 8307.4, "Molière": 9349.9}, {"distance_Å": 0.4, "r²SCAN": 5953.0, "LDA": 5933.1, "PBE0": 5950.5, "ωB97M-V": 5954.6, "Hartree–Fock": 5972.8, "MP2": 5965.0, "CCSD(T)": 5966.8, "ZBL": 6174.4, "Kr–C": 5700.9, "Molière": 6708.9}, {"distance_Å": 0.45, "r²SCAN": 4284.9, "LDA": 4268.0, "PBE0": 4283.5, "ωB97M-V": 4286.9, "Hartree–Fock": 4304.9, "MP2": 4296.9, "CCSD(T)": 4298.8, "ZBL": 4383.5, "Kr–C": 4016.6, "Molière": 4918.0}, {"distance_Å": 0.5, "r²SCAN": 3181.2, "LDA": 3166.7, "PBE0": 3180.2, "ωB97M-V": 3183.1, "Hartree–Fock": 3201.1, "MP2": 3192.2, "CCSD(T)": 3194.4, "ZBL": 3183.0, "Kr–C": 2892.3, "Molière": 3662.2}, {"distance_Å": 0.6, "r²SCAN": 1820.5, "LDA": 1808.4, "PBE0": 1819.9, "ωB97M-V": 1822.2, "Hartree–Fock": 1839.7, "MP2": 1828.7, "CCSD(T)": 1831.1, "ZBL": 1768.7, "Kr–C": 1580.1, "Molière": 2099.5}, {"distance_Å": 0.7, "r²SCAN": 1056.4, "LDA": 1046.8, "PBE0": 1056.2, "ωB97M-V": 1058.3, "Hartree–Fock": 1073.0, "MP2": 1061.4, "CCSD(T)": 1063.8, "ZBL": 1035.9, "Kr–C": 910.2, "Molière": 1241.4}, {"distance_Å": 0.8, "r²SCAN": 643.1, "LDA": 635.2, "PBE0": 643.5, "ωB97M-V": 644.9, "Hartree–Fock": 658.7, "MP2": 648.3, "CCSD(T)": 649.8, "ZBL": 630.9, "Kr–C": 544.9, "Molière": 750.0}, {"distance_Å": 0.9, "r²SCAN": 410.9, "LDA": 404.6, "PBE0": 411.7, "ωB97M-V": 412.8, "Hartree–Fock": 426.2, "MP2": 414.0, "CCSD(T)": 416.9, "ZBL": 396.4, "Kr–C": 335.6, "Molière": 460.5}, {"distance_Å": 1.0, "r²SCAN": 271.0, "LDA": 265.7, "PBE0": 271.7, "ωB97M-V": 272.5, "Hartree–Fock": 284.3, "MP2": 273.4, "CCSD(T)": 275.9, "ZBL": 255.5, "Kr–C": 211.0, "Molière": 286.3}, {"distance_Å": 1.1, "r²SCAN": 180.5, "LDA": 175.9, "PBE0": 181.1, "ωB97M-V": 181.8, "Hartree–Fock": 192.3, "MP2": 182.2, "CCSD(T)": 184.4, "ZBL": 168.4, "Kr–C": 134.7, "Molière": 179.8}, {"distance_Å": 1.2, "r²SCAN": 120.7, "LDA": 116.9, "PBE0": 121.2, "ωB97M-V": 122.0, "Hartree–Fock": 131.0, "MP2": 122.0, "CCSD(T)": 124.0, "ZBL": 113.3, "Kr–C": 87.07, "Molière": 113.8}, {"distance_Å": 1.3, "r²SCAN": 80.88, "LDA": 77.79, "PBE0": 81.28, "ωB97M-V": 82.1, "Hartree–Fock": 89.44, "MP2": 81.97, "CCSD(T)": 83.49, "ZBL": 77.61, "Kr–C": 56.8, "Molière": 72.58}, {"distance_Å": 1.4, "r²SCAN": 53.31, "LDA": 50.73, "PBE0": 53.66, "ωB97M-V": 54.36, "Hartree–Fock": 60.75, "MP2": 54.05, "CCSD(T)": 55.4, "ZBL": 54.05, "Kr–C": 37.33, "Molière": 46.55}, {"distance_Å": 1.5, "r²SCAN": 35.08, "LDA": 32.59, "PBE0": 35.16, "ωB97M-V": 35.61, "Hartree–Fock": 41.47, "MP2": 35.33, "CCSD(T)": 36.56, "ZBL": 38.22, "Kr–C": 24.68, "Molière": 30.01}, {"distance_Å": 1.6, "r²SCAN": 22.65, "LDA": 20.41, "PBE0": 22.68, "ωB97M-V": 23.1, "Hartree–Fock": 28.44, "MP2": 22.61, "CCSD(T)": 23.8, "ZBL": 27.4, "Kr–C": 16.41, "Molière": 19.44}, {"distance_Å": 1.8, "r²SCAN": 8.695, "LDA": 6.868, "PBE0": 8.744, "ωB97M-V": 9.059, "Hartree–Fock": 13.37, "MP2": 8.448, "CCSD(T)": 9.431, "ZBL": 14.59, "Kr–C": 7.338, "Molière": 8.244}, {"distance_Å": 2.0, "r²SCAN": 2.658, "LDA": 0.95, "PBE0": 2.651, "ωB97M-V": 2.81, "Hartree–Fock": 6.323, "MP2": 2.346, "CCSD(T)": 2.962, "ZBL": 8.083, "Kr–C": 3.325, "Molière": 3.54}, {"distance_Å": 2.2, "r²SCAN": 0.024, "LDA": -1.152, "PBE0": 0.338, "ωB97M-V": 0.488, "Hartree–Fock": 2.945, "MP2": 0.07, "CCSD(T)": 0.457, "ZBL": 4.614, "Kr–C": 1.523, "Molière": 1.536}, {"distance_Å": 2.4, "r²SCAN": -1.09, "LDA": -1.882, "PBE0": -0.744, "ωB97M-V": -0.35, "Hartree–Fock": 1.279, "MP2": -0.198, "CCSD(T)": -0.414, "ZBL": 2.694, "Kr–C": 0.703, "Molière": 0.672}, {"distance_Å": 2.6, "r²SCAN": -1.568, "LDA": -2.215, "PBE0": -1.219, "ωB97M-V": -0.825, "Hartree–Fock": 0.431, "MP2": -0.707, "CCSD(T)": -0.923, "ZBL": 1.601, "Kr–C": 0.327, "Molière": 0.296}], "closest_approach": {"about": "The turning point of a head-on collision with that energy in the centre-of-mass frame, by interpolating each method's energies.", "values": [{"energy_eV": 1, "distance_Å": {"r²SCAN": 2.105, "LDA": 1.997, "PBE0": 2.124, "ωB97M-V": 2.135, "Hartree–Fock": 2.45, "MP2": 2.081, "CCSD(T)": 2.135, "ZBL": 2.785, "Kr–C": 2.309, "Molière": 2.304}, "formulas'_errors_in_%_of_r²SCAN's_distance": {"ZBL": 32.3, "Kr–C": 9.7, "Molière": 9.4}, "of_the_methods_but_Hartree–Fock": {"spread_in_%_of_r²SCAN's_distance": 6.6, "against_ZBL": "all stop the atoms closer together"}}, {"energy_eV": 3, "distance_Å": {"r²SCAN": 1.983, "LDA": 1.907, "PBE0": 1.981, "ωB97M-V": 1.99, "Hartree–Fock": 2.195, "MP2": 1.966, "CCSD(T)": 1.998, "ZBL": 2.359, "Kr–C": 2.026, "Molière": 2.039}, "formulas'_errors_in_%_of_r²SCAN's_distance": {"ZBL": 19.0, "Kr–C": 2.2, "Molière": 2.9}, "of_the_methods_but_Hartree–Fock": {"spread_in_%_of_r²SCAN's_distance": 4.6, "against_ZBL": "all stop the atoms closer together"}}, {"energy_eV": 10, "distance_Å": {"r²SCAN": 1.772, "LDA": 1.737, "PBE0": 1.773, "ωB97M-V": 1.78, "Hartree–Fock": 1.878, "MP2": 1.768, "CCSD(T)": 1.788, "ZBL": 1.927, "Kr–C": 1.723, "Molière": 1.755}, "formulas'_errors_in_%_of_r²SCAN's_distance": {"ZBL": 8.7, "Kr–C": -2.8, "Molière": -1.0}, "of_the_methods_but_Hartree–Fock": {"spread_in_%_of_r²SCAN's_distance": 2.9, "against_ZBL": "all stop the atoms closer together"}}, {"energy_eV": 30, "distance_Å": {"r²SCAN": 1.536, "LDA": 1.518, "PBE0": 1.537, "ωB97M-V": 1.54, "Hartree–Fock": 1.586, "MP2": 1.537, "CCSD(T)": 1.547, "ZBL": 1.572, "Kr–C": 1.453, "Molière": 1.5}, "formulas'_errors_in_%_of_r²SCAN's_distance": {"ZBL": 2.3, "Kr–C": -5.4, "Molière": -2.4}, "of_the_methods_but_Hartree–Fock": {"spread_in_%_of_r²SCAN's_distance": 1.9, "against_ZBL": "all stop the atoms closer together"}}, {"energy_eV": 100, "distance_Å": {"r²SCAN": 1.247, "LDA": 1.238, "PBE0": 1.248, "ωB97M-V": 1.25, "Hartree–Fock": 1.271, "MP2": 1.25, "CCSD(T)": 1.255, "ZBL": 1.232, "Kr–C": 1.168, "Molière": 1.229}, "formulas'_errors_in_%_of_r²SCAN's_distance": {"ZBL": -1.2, "Kr–C": -6.4, "Molière": -1.5}, "of_the_methods_but_Hartree–Fock": {"spread_in_%_of_r²SCAN's_distance": 1.3, "against_ZBL": "all stop the atoms farther apart"}}, {"energy_eV": 300, "distance_Å": {"r²SCAN": 0.975, "LDA": 0.971, "PBE0": 0.976, "ωB97M-V": 0.976, "Hartree–Fock": 0.986, "MP2": 0.977, "CCSD(T)": 0.979, "ZBL": 0.963, "Kr–C": 0.924, "Molière": 0.99}, "formulas'_errors_in_%_of_r²SCAN's_distance": {"ZBL": -1.3, "Kr–C": -5.3, "Molière": 1.5}, "of_the_methods_but_Hartree–Fock": {"spread_in_%_of_r²SCAN's_distance": 0.9, "against_ZBL": "all stop the atoms farther apart"}}, {"energy_eV": 1000, "distance_Å": {"r²SCAN": 0.711, "LDA": 0.709, "PBE0": 0.711, "ωB97M-V": 0.711, "Hartree–Fock": 0.714, "MP2": 0.712, "CCSD(T)": 0.712, "ZBL": 0.707, "Kr–C": 0.682, "Molière": 0.742}, "formulas'_errors_in_%_of_r²SCAN's_distance": {"ZBL": -0.5, "Kr–C": -4.0, "Molière": 4.5}, "of_the_methods_but_Hartree–Fock": {"spread_in_%_of_r²SCAN's_distance": 0.5, "against_ZBL": "all stop the atoms farther apart"}}, {"energy_eV": 3000, "distance_Å": {"r²SCAN": 0.51, "LDA": 0.509, "PBE0": 0.51, "ωB97M-V": 0.51, "Hartree–Fock": 0.511, "MP2": 0.511, "CCSD(T)": 0.511, "ZBL": 0.51, "Kr–C": 0.4943, "Molière": 0.535}, "formulas'_errors_in_%_of_r²SCAN's_distance": {"ZBL": -0.1, "Kr–C": -3.1, "Molière": 4.9}, "of_the_methods_but_Hartree–Fock": {"spread_in_%_of_r²SCAN's_distance": 0.3, "against_ZBL": "they disagree on the sign"}}]}, "momentum_transfer_cross_section": {"about": "The classical scattering integral of 1 − cos θ over the impact area, at that energy in the centre-of-mass frame, by our own quadrature. A calculated curve counts only where it's positive, so the pair's attraction is left out. The nuclear stopping is the energy that the moving atom loses to one at rest, integrated over the impact area, and so is that area times half its loss in a head-on collision. It's for the elements' mean masses, and leaves out electronic stopping.", "values": [{"energy_eV": 100, "area_Å²": {"r²SCAN": 5.61, "LDA": 5.54, "PBE0": 5.62, "ωB97M-V": 5.64, "Hartree–Fock": 5.82, "MP2": 5.64, "CCSD(T)": 5.68, "ZBL": 5.51, "Kr–C": 4.89, "Molière": 5.34}, "formulas'_errors_in_%_of_r²SCAN's_area": {"ZBL": -1.7, "Kr–C": -12.8, "Molière": -4.8}, "nuclear_stopping": {"Nb on Ba": {"energy_in_the_laboratory_eV": 168, "eV_Å²": {"r²SCAN": 453.0, "ZBL": 445.0}}, "Ba on Nb": {"energy_in_the_laboratory_eV": 248, "eV_Å²": {"r²SCAN": 669.0, "ZBL": 658.0}}}}, {"energy_eV": 300, "area_Å²": {"r²SCAN": 3.57, "LDA": 3.54, "PBE0": 3.58, "ωB97M-V": 3.58, "Hartree–Fock": 3.66, "MP2": 3.59, "CCSD(T)": 3.61, "ZBL": 3.43, "Kr–C": 3.15, "Molière": 3.56}, "formulas'_errors_in_%_of_r²SCAN's_area": {"ZBL": -3.8, "Kr–C": -11.9, "Molière": -0.3}, "nuclear_stopping": {"Nb on Ba": {"energy_in_the_laboratory_eV": 503, "eV_Å²": {"r²SCAN": 865.0, "ZBL": 831.0}}, "Ba on Nb": {"energy_in_the_laboratory_eV": 743, "eV_Å²": {"r²SCAN": 1280.0, "ZBL": 1230.0}}}}, {"energy_eV": 1000, "area_Å²": {"r²SCAN": 1.95, "LDA": 1.93, "PBE0": 1.95, "ωB97M-V": 1.95, "Hartree–Fock": 1.97, "MP2": 1.95, "CCSD(T)": 1.96, "ZBL": 1.91, "Kr–C": 1.78, "Molière": 2.09}, "formulas'_errors_in_%_of_r²SCAN's_area": {"ZBL": -1.7, "Kr–C": -8.6, "Molière": 7.4}, "nuclear_stopping": {"Nb on Ba": {"energy_in_the_laboratory_eV": 1677, "eV_Å²": {"r²SCAN": 1570.0, "ZBL": 1540.0}}, "Ba on Nb": {"energy_in_the_laboratory_eV": 2478, "eV_Å²": {"r²SCAN": 2320.0, "ZBL": 2280.0}}}}, {"energy_eV": 3000, "area_Å²": {"r²SCAN": 1.05, "LDA": 1.04, "PBE0": 1.05, "ωB97M-V": 1.05, "Hartree–Fock": 1.05, "MP2": 1.05, "CCSD(T)": 1.05, "ZBL": 1.03, "Kr–C": 0.97, "Molière": 1.15}, "formulas'_errors_in_%_of_r²SCAN's_area": {"ZBL": -1.3, "Kr–C": -7.5, "Molière": 9.7}, "nuclear_stopping": {"Nb on Ba": {"energy_in_the_laboratory_eV": 5030, "eV_Å²": {"r²SCAN": 2540.0, "ZBL": 2500.0}}, "Ba on Nb": {"energy_in_the_laboratory_eV": 7434, "eV_Å²": {"r²SCAN": 3750.0, "ZBL": 3700.0}}}}]}, "electronic_states": {"about": "In r²SCAN. The screening is the energy as a share of the bare nuclei's repulsion. The spin is the excess of electrons with one spin over those with the other, or 2S. Where S² is well over S(S + 1), the determinant mixes several spin states, and its spin needn't be the true ground state's. Other methods' spins are given where their lowest configuration's differs. A dipole is positive if the second atom's end is. The next configuration's energy is over the lowest's, and is given only where one that was run lies within 1 eV. It has to differ in its numbers of σ, π, δ or φ electrons, or of doubly filled orbitals.", "values": [{"distance_Å": 0.35, "screening": 0.0916, "electrons": "37 σ, 40 π, 16 δ, 4 φ", "spin": 1, "S²": 0.75, "highest_filled_level_eV": -3.67, "dipole_D": -0.35, "next_configuration_eV": 0.35, "starts_tried": 18}, {"distance_Å": 0.4, "screening": 0.072, "electrons": "36 σ, 40 π, 17 δ, 4 φ", "spin": 1, "S²": 0.75, "highest_filled_level_eV": -4.42, "dipole_D": -4.49, "spin_in_other_methods": {"PBE0": 3, "Hartree–Fock": 3}, "next_configuration_eV": 0.15, "starts_tried": 26}, {"distance_Å": 0.45, "screening": 0.0583, "electrons": "36 σ, 39 π, 18 δ, 4 φ", "spin": 3, "S²": 3.76, "highest_filled_level_eV": -3.66, "dipole_D": -3.81, "next_configuration_eV": 0.22, "starts_tried": 31}, {"distance_Å": 0.5, "screening": 0.0481, "electrons": "36 σ, 38 π, 20 δ, 3 φ", "spin": 3, "S²": 3.76, "highest_filled_level_eV": -4.12, "dipole_D": -2.69, "next_configuration_eV": 0.76, "starts_tried": 32}, {"distance_Å": 0.6, "screening": 0.033, "electrons": "36 σ, 40 π, 20 δ, 1 φ", "spin": 1, "S²": 1.17, "highest_filled_level_eV": -2.67, "dipole_D": -1.11, "spin_in_other_methods": {"Hartree–Fock": 3}, "next_configuration_eV": 0.12, "starts_tried": 30}, {"distance_Å": 0.7, "screening": 0.0224, "electrons": "38 σ, 42 π, 17 δ", "spin": 3, "S²": 3.79, "highest_filled_level_eV": -3.64, "dipole_D": -1.57, "next_configuration_eV": 0.27, "starts_tried": 21}, {"distance_Å": 0.8, "screening": 0.0156, "electrons": "38 σ, 43 π, 16 δ", "spin": 1, "S²": 0.77, "highest_filled_level_eV": -3.48, "dipole_D": 2.51, "next_configuration_eV": 0.7, "starts_tried": 18}, {"distance_Å": 0.9, "screening": 0.0112, "electrons": "37 σ, 44 π, 16 δ", "spin": 1, "S²": 0.77, "highest_filled_level_eV": -3.86, "dipole_D": 3.58, "starts_tried": 10}, {"distance_Å": 1.0, "screening": 0.0082, "electrons": "37 σ, 44 π, 16 δ", "spin": 1, "S²": 0.76, "highest_filled_level_eV": -3.93, "dipole_D": 3.8, "starts_tried": 9}, {"distance_Å": 1.1, "screening": 0.00601, "electrons": "38 σ, 43 π, 16 δ", "spin": 1, "S²": 0.76, "highest_filled_level_eV": -4.23, "dipole_D": 2.87, "next_configuration_eV": 0.17, "starts_tried": 16}, {"distance_Å": 1.2, "screening": 0.00438, "electrons": "39 σ, 42 π, 16 δ", "spin": 3, "S²": 3.76, "highest_filled_level_eV": -4.17, "dipole_D": 1.18, "spin_in_other_methods": {"ωB97M-V": 1}, "next_configuration_eV": 0.22, "starts_tried": 26}, {"distance_Å": 1.3, "screening": 0.00318, "electrons": "40 σ, 42 π, 15 δ", "spin": 3, "S²": 3.76, "highest_filled_level_eV": -4.18, "dipole_D": 0.4, "next_configuration_eV": 0.46, "starts_tried": 23}, {"distance_Å": 1.4, "screening": 0.00226, "electrons": "40 σ, 42 π, 15 δ", "spin": 3, "S²": 3.76, "highest_filled_level_eV": -3.54, "dipole_D": 0.65, "next_configuration_eV": 0.43, "starts_tried": 25}, {"distance_Å": 1.5, "screening": 0.00159, "electrons": "40 σ, 42 π, 15 δ", "spin": 3, "S²": 3.76, "highest_filled_level_eV": -2.9, "dipole_D": 0.84, "next_configuration_eV": 0.02, "starts_tried": 21}, {"distance_Å": 1.6, "screening": 0.0011, "electrons": "40 σ, 43 π, 14 δ", "spin": 3, "S²": 3.76, "highest_filled_level_eV": -2.96, "dipole_D": 0.72, "next_configuration_eV": 0.27, "starts_tried": 25}, {"distance_Å": 1.8, "screening": 0.000473, "electrons": "40 σ, 43 π, 14 δ", "spin": 3, "S²": 3.77, "highest_filled_level_eV": -2.7, "dipole_D": 1.22, "spin_in_other_methods": {"ωB97M-V": 1, "Hartree–Fock": 5}, "next_configuration_eV": 0.19, "starts_tried": 20}, {"distance_Å": 2.0, "screening": 0.000161, "electrons": "40 σ, 44 π, 13 δ", "spin": 1, "S²": 0.77, "highest_filled_level_eV": -2.96, "dipole_D": 1.98, "spin_in_other_methods": {"Hartree–Fock": 5}, "next_configuration_eV": 0.01, "starts_tried": 24}, {"distance_Å": 2.2, "screening": 1.6e-06, "electrons": "41 σ, 42 π, 14 δ", "spin": 5, "S²": 8.85, "highest_filled_level_eV": -3.2, "dipole_D": 4.91, "spin_in_other_methods": {"LDA": 1, "ωB97M-V": 1, "MP2": 1, "CCSD(T)": 1}, "next_configuration_eV": 0.23, "starts_tried": 21}, {"distance_Å": 2.4, "screening": -7.91e-05, "electrons": "41 σ, 42 π, 14 δ", "spin": 5, "S²": 9.04, "highest_filled_level_eV": -2.97, "dipole_D": 4.1, "next_configuration_eV": 0.3, "starts_tried": 21}, {"distance_Å": 2.6, "screening": -0.000123, "electrons": "41 σ, 42 π, 14 δ", "spin": 5, "S²": 9.26, "highest_filled_level_eV": -2.96, "dipole_D": 2.24, "next_configuration_eV": 0.23, "starts_tried": 22}]}, "convergence_with_the_basis": [{"distance_Å": 0.5, "r²SCAN_eV": {"double_zeta": 3217.8, "triple_zeta": 3181.2, "quadruple_zeta": 3162.1}, "triple_over_quadruple_in_%": 0.6}, {"distance_Å": 1.0, "r²SCAN_eV": {"double_zeta": 276.4, "triple_zeta": 271.0, "quadruple_zeta": 268.8}, "triple_over_quadruple_in_%": 0.8}, {"distance_Å": 1.5, "r²SCAN_eV": {"double_zeta": 35.72, "triple_zeta": 35.08, "quadruple_zeta": 34.72}, "triple_over_quadruple_in_%": 1.0}, {"distance_Å": 2.0, "r²SCAN_eV": {"double_zeta": 2.841, "triple_zeta": 2.658, "quadruple_zeta": 2.622}, "triple_over_quadruple_in_%": 1.4}], "against_VASP": {"about": "How close VASP's PAW files can come. These are other runs than those above: r²SCAN without spin and with Fermi smearing of 0.3 eV, for the pair and its atoms, so that both codes treat spin and occupations alike. The values are free energies. VASP had its PBE-made files, a cubic box of 11 Å and the stated cutoff. Its error is against PySCF with all electrons, and includes those of its frozen cores, its overlapping spheres, its cutoff and its box, and that of PySCF's basis. The box's reached 3.5% in tests with Cs, at 3 eV. VASP's error is given as a percentage only where the all-electron repulsion is over 3 eV. A null is a run that didn't converge or finish, as VASP's may not where its spheres overlap far.", "values": [{"distance_Å": 1.0, "all_electrons_eV": 269.1, "VASP_eV": {"Nb_pv and Ba_sv at 400 eV": 260.3, "Nb_sv and Ba_sv at 400 eV": 242.6, "Nb_sv_GW and Ba_sv_GW at 900 eV": 277.0}, "error_in_%": {"Nb_pv and Ba_sv at 400 eV": -3.2, "Nb_sv and Ba_sv at 400 eV": -9.8, "Nb_sv_GW and Ba_sv_GW at 900 eV": 3.0}}, {"distance_Å": 1.1, "all_electrons_eV": 178.3, "VASP_eV": {"Nb_pv and Ba_sv at 400 eV": 187.5, "Nb_sv and Ba_sv at 400 eV": 187.5, "Nb_sv_GW and Ba_sv_GW at 900 eV": 185.0}, "error_in_%": {"Nb_pv and Ba_sv at 400 eV": 5.1, "Nb_sv and Ba_sv at 400 eV": 5.1, "Nb_sv_GW and Ba_sv_GW at 900 eV": 3.7}}, {"distance_Å": 1.2, "all_electrons_eV": 118.7, "VASP_eV": {"Nb_pv and Ba_sv at 400 eV": 135.3, "Nb_sv and Ba_sv at 400 eV": 146.5, "Nb_sv_GW and Ba_sv_GW at 900 eV": 123.6}, "error_in_%": {"Nb_pv and Ba_sv at 400 eV": 13.9, "Nb_sv and Ba_sv at 400 eV": 23.4, "Nb_sv_GW and Ba_sv_GW at 900 eV": 4.1}}, {"distance_Å": 1.3, "all_electrons_eV": 79.11, "VASP_eV": {"Nb_pv and Ba_sv at 400 eV": 96.62, "Nb_sv and Ba_sv at 400 eV": 103.6, "Nb_sv_GW and Ba_sv_GW at 900 eV": 81.93}, "error_in_%": {"Nb_pv and Ba_sv at 400 eV": 22.1, "Nb_sv and Ba_sv at 400 eV": 31.0, "Nb_sv_GW and Ba_sv_GW at 900 eV": 3.6}}, {"distance_Å": 1.4, "all_electrons_eV": 51.7, "VASP_eV": {"Nb_pv and Ba_sv at 400 eV": 67.62, "Nb_sv and Ba_sv at 400 eV": 69.6, "Nb_sv_GW and Ba_sv_GW at 900 eV": 53.13}, "error_in_%": {"Nb_pv and Ba_sv at 400 eV": 30.8, "Nb_sv and Ba_sv at 400 eV": 34.6, "Nb_sv_GW and Ba_sv_GW at 900 eV": 2.8}}, {"distance_Å": 1.5, "all_electrons_eV": 33.28, "VASP_eV": {"Nb_pv and Ba_sv at 400 eV": 45.9, "Nb_sv and Ba_sv at 400 eV": 45.34, "Nb_sv_GW and Ba_sv_GW at 900 eV": 33.93}, "error_in_%": {"Nb_pv and Ba_sv at 400 eV": 37.9, "Nb_sv and Ba_sv at 400 eV": 36.2, "Nb_sv_GW and Ba_sv_GW at 900 eV": 2.0}}, {"distance_Å": 1.6, "all_electrons_eV": 20.85, "VASP_eV": {"Nb_pv and Ba_sv at 400 eV": 29.98, "Nb_sv and Ba_sv at 400 eV": 28.64, "Nb_sv_GW and Ba_sv_GW at 900 eV": 21.13}, "error_in_%": {"Nb_pv and Ba_sv at 400 eV": 43.8, "Nb_sv and Ba_sv at 400 eV": 37.3, "Nb_sv_GW and Ba_sv_GW at 900 eV": 1.3}}, {"distance_Å": 1.8, "all_electrons_eV": 6.785, "VASP_eV": {"Nb_pv and Ba_sv at 400 eV": 10.97, "Nb_sv and Ba_sv at 400 eV": 10.05, "Nb_sv_GW and Ba_sv_GW at 900 eV": 6.848}, "error_in_%": {"Nb_pv and Ba_sv at 400 eV": 61.6, "Nb_sv and Ba_sv at 400 eV": 48.1, "Nb_sv_GW and Ba_sv_GW at 900 eV": 0.9}}, {"distance_Å": 2.0, "all_electrons_eV": 0.624, "VASP_eV": {"Nb_pv and Ba_sv at 400 eV": 2.54, "Nb_sv and Ba_sv at 400 eV": 2.144, "Nb_sv_GW and Ba_sv_GW at 900 eV": 0.67}}, {"distance_Å": 2.2, "all_electrons_eV": -1.72, "VASP_eV": {"Nb_pv and Ba_sv at 400 eV": -0.764, "Nb_sv and Ba_sv at 400 eV": -0.956, "Nb_sv_GW and Ba_sv_GW at 900 eV": -1.684}}, {"distance_Å": 2.4, "all_electrons_eV": -2.382, "VASP_eV": {"Nb_pv and Ba_sv at 400 eV": -1.885, "Nb_sv and Ba_sv at 400 eV": -1.983, "Nb_sv_GW and Ba_sv_GW at 900 eV": -2.356}}]}, "notes_on_the_results": {"doubts": ["At 0.8, 2.4, 2.6 Å a coupled-cluster amplitude is over 0.25, so one determinant describes the pair poorly, and MP2 and CCSD(T) are less sure there."]}, "run_times": ["a free atom's levels in PySCF, in r²SCAN and then Hartree–Fock, to choose its frozen core, 2 runs (1 atoms): 6 to 13 s each on 16 vCPUs (AMD EPYC).", "all-electron runs of a free atom in PySCF: a search of its configurations in r²SCAN, and then LDA, PBE0, ωB97M-V, Hartree–Fock, MP2 and CCSD(T), 2 runs (1 atoms): 74 to 170 s each on 16 vCPUs (AMD EPYC, Intel Xeon).", "all-electron runs of the pair at each distance in PySCF: a search of its configurations in r²SCAN, and then LDA, PBE0, ωB97M-V, Hartree–Fock, MP2 and CCSD(T) (2 atoms): 12,189 s on 32 vCPUs (AMD EPYC).", "a search of the pair's configurations, in all-electron Hartree–Fock in PySCF (2 atoms): 4,942 s on 16 vCPUs (AMD EPYC).", "all-electron runs of a free atom in PySCF, from each high-spin filling of its s and d orbitals: r²SCAN, LDA, PBE0, ωB97M-V, Hartree–Fock, MP2 and CCSD(T) (1 atoms): 182 s on 16 vCPUs (AMD EPYC).", "all-electron r²SCAN single points without spin in PySCF, of the pair and its atoms (2 atoms): 217 s on 16 vCPUs (AMD EPYC)."]}